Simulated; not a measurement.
{"formula": "BaAg3Si", "space_group": "P4/nmm", "property": "optical response and colour of a metal", "method": {"name": "r²SCAN", "program": "dft", "known_error": "In our tests on 21 metals, its reflectance near 633 nm missed the measured one by 4 percentage points in the median, but by 19 to 28 in copper, TiN and AuAl₂, and in an earlier test by 38 in VN."}, "notes": ["The spectrum is that of independent particles, without local fields or spin–orbit coupling. The free electrons' damping isn't calculated, but taken as 0.1 eV. The transitions between bands are smeared by 0.1 eV, and their lifetimes, which would smooth peaks and dips, are left out.", "A reflectance is a flat surface's at normal incidence, and the colour is that of its mirror reflection in daylight. They and ε are means over polarisations. The film is free-standing and has that mean ε, and the sunlight is AM1.5G. The sphere is far smaller than the wavelength, and a value for a range is a mean over photon energy. The dip is the lowest clear local minimum from 390 to 750 nm, and its place is only rough.", "r²SCAN puts the filled d bands of Ag too high, so any transitions from them begin too low, in a true metal by some tenths of an eV.", "The lowest plasmon is taken as the first energy at which ε₁ rises through zero with an ε₂ under 2, or under 5 if that zero is sharp."], "structure": {"origin_choice": 2, "cell": {"a": 6.427, "c": 5.608}, "sites": [["Ba", "2a", 0.75, 0.25, 0], ["Ag", "2c", 0.25, 0.25, 0.1884], ["Ag", "4e", 0, 0, 0.5], ["Si", "2c", 0.25, 0.25, 0.719]], "relaxed_in": "r²SCAN", "starting_structure": "a calculated one from the Open Quantum Materials Database"}, "values": {"unscreened_plasma_energy_of_free_electrons_eV": 4.16, "least_unscreened_plasma_energy_over_polarisations_eV": 3.32, "polarisation_of_plasmon_and_onset": "along c", "lowest_plasmon_eV": null, "interband_onset_eV": null, "reflectance_percent": {"450 nm": 52, "550 nm": 56, "633 nm": 55, "650 nm": 55}, "permittivity_at_633_nm": {"ε1": 0.42, "ε2": 22}, "dip_in_reflectance": {"wavelength_nm": 390, "reflectance_percent": 42}, "interband_ε2": {"0.5 eV": 19, "0.75 eV": 15, "1 eV": 7.6, "1.25 eV": 14, "1.5 eV": 17, "2 eV": 21, "3 eV": 7.6, "5 eV": 4.8}, "colour_CIELAB": {"L*": 79, "a*": -1, "b*": 4, "C*": 5}, "sunlight_absorbed_by_an_opaque_piece_percent": 46, "daylight_through_a_10_nm_film_percent": 27, "width_of_hyperbolic_range_eV": 0.0, "absorption_of_a_small_sphere_in_water_um2_per_um3": {"400 to 700 nm": 22, "700 to 1350 nm": 6.4}, "mean_interband_ε2_from_800_to_2500_nm": 13}, "ground_state": {"method": "r²SCAN", "program": "dft", "energy_above_hull_meV_per_atom": 39, "magnetic_order": "none"}, "notes_on_the_results": {"notes": ["The free electrons' plasma energy is 4.16 eV (3.3 across c and 5.5 along c). The plasmon is given for light polarised along c, where the crystal conducts best. That polarisation's ε₁ first rises through zero at 4.84 eV, but with an ε₂ of 3.8 that is too damped to count as a plasmon. With such a loss a zero counts only if its width is under a fifth of its energy, and this one's width is 2.88 eV. That polarisation has no plasmon up to 19 eV.", "Up to 8 eV, the mean ε₂ of the transitions between bands has a local peak of 21 at 1.9 eV. For light polarised along c, the ε₂ of the transitions between bands is already over 1 at 0.3 eV, the lowest energy that is looked at, so no onset is given.", "At 633 nm, by axis, ε is 2.5 + 25i across c and −3.8 + 15i along c.", "The absorption of a small sphere of it in water has no strong, clear peak between 0.5 and 5 eV, but rises to 77 μm² per μm³ by 5 eV. The sphere's plasmon needs ε₁ near −3.5 and a small ε₂.", "From 0.93 eV to 2.00 eV, ε₁ is negative for one polarisation and positive for another, and that is the widest of several such stretches. But to count as hyperbolic it has to be larger in size than ε₂ in both, and no such range is 0.05 eV wide. Within that stretch it comes nearest at 1.12 eV, where ε is 10 + 11i across c and −11 + 11i along c."]}, "run_times": {"this_property": ["r²SCAN single point with independent-particle optics (10 atoms, 250 k-points, 148 bands, k·p interpolation between the k-points): 2.2 min on 4 vCPUs (AMD EPYC)."]}}